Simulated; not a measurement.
{"formula": "BaSn2S5", "space_group": "Pccn", "property": "the gap, split-off energies, and Rashba and valley splittings of an insulator", "method": {"name": "a study of the band edges with spin–orbit coupling, starting from the crystal as relaxed in r²SCAN+rVV10", "program": "dft", "settings": {"functional": "r2SCAN"}, "run_in": "r²SCAN with spin–orbit coupling", "as_run": ["The DFT code calculated the crystal again in r²SCAN with spin–orbit coupling, self-consistently and with no atom moved."], "in_general": "The DFT code finds the band edges self-consistently with spin–orbit coupling, on the ground state's structure. A Rashba or other linear coefficient is half the slope at which the spins' branches part, from where time reversal joins them. In r²SCAN, split-off energies lie typically 5% under the measurements in Carrier and Wei (arXiv:cond-mat/0403409). One giant Rashba splitting matches Sakano's photoemission (arXiv:1205.3005). The gaps are too narrow. The DFT code gives the levels and spins. Our own scripts take their differences and slopes, and take the crystal field out of a split-off energy by Hopfield's model."}, "notes": ["The DFT code calculated the crystal again in r²SCAN with spin–orbit coupling, self-consistently and with no atom moved.", "The crystal has an inversion, which with time reversal keeps every level twofold, so no band's spins are split."], "values": {"band_gap_with_spin–orbit_coupling_in_r²SCAN_in_eV": 1.99, "split-off_energy_of_the_valence_edge_in_r²SCAN_in_eV": null, "spin_splitting_at_the_valence_edge_in_r²SCAN_in_meV": 0, "linear_coefficient_of_the_valence_edge's_spin_splitting_in_r²SCAN_in_eV_Å": 0, "share_of_Rashba's_pattern_in_the_valence_edge's_spins_in_r²SCAN_in_%": 0, "share_of_the_valence_edge's_spins_on_one_axis_in_r²SCAN_in_%": null, "overall_share_of_the_valence_edge's_spins_on_one_axis_in_r²SCAN_in_%": null, "split-off_energy_of_the_conduction_edge_in_r²SCAN_in_eV": null, "spin_splitting_at_the_conduction_edge_in_r²SCAN_in_meV": 0, "linear_coefficient_of_the_conduction_edge's_spin_splitting_in_r²SCAN_in_eV_Å": 0, "share_of_Rashba's_pattern_in_the_conduction_edge's_spins_in_r²SCAN_in_%": 0, "share_of_the_conduction_edge's_spins_on_one_axis_in_r²SCAN_in_%": null, "overall_share_of_the_conduction_edge's_spins_on_one_axis_in_r²SCAN_in_%": null, "valley_splitting_of_the_valence_edge_in_r²SCAN_in_meV": 0}, "structure": {"cell": {"a": 6.673, "b": 10.693, "c": 11.352}, "sites": [["Ba", "4c", 0.25, 0.25, 0.1979], ["Sn", "8e", 0.2463, 0.5597, 0.4716], ["S", "4d", 0.25, 0.75, 0.3438], ["S", "8e", 0.0499, 0.5287, 0.6505], ["S", "8e", 0.0708, 0.1357, 0.4364]], "relaxed_in": "r²SCAN+rVV10", "starting_structure": "a measured one from the Crystallography Open Database"}, "notes_on_the_results": {"notes": ["Band gap with the coupling: 1.99 eV, indirect, from a point near k = (0, 0, 0.38) to Γ, against 1.99 eV without it. At the conduction edge's k-point the direct gap is only 71 meV wider. Here k is in the reciprocal axes of the conventional cell.", "Without the coupling, neither edge is a threefold level that lies clear of the other bands, so no split-off energy is given."]}, "run_times": {"this_calculation": ["r²SCAN single point (32 atoms, 12 k-points): 22 s on 4 vCPUs (AMD EPYC).", "r²SCAN single point (32 atoms, 54 k-points): 13 s on 16 vCPUs (AMD EPYC).", "r²SCAN single point with band energies, 3 runs (32 atoms, 12 k-points): from 9 s (bands at 7 k-points) to 22 s (bands at 48 k-points) on 16 vCPUs (AMD EPYC), summing to 45 s.", "r²SCAN+SOC single point with band energies (32 atoms, 12 k-points, with a search for the band edges over many further k-points): 43 s on 16 vCPUs (AMD EPYC).", "Together these used 28 vCPU-minutes."]}}